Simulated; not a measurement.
{"material": "amorphous SiO₂/largely crystalline HfO₂ with an oxide layer of 75% Pa and 25% Ga", "family": "dipole layers between amorphous silica and largely crystalline hafnia", "design": {"dopant": "Pa", "codopant": "Ga", "share": 25}, "added_cations_1e14_per_cm2": {"Ga": 1.81, "Pa": 5.44}, "method": "Learned potentials made this structure. NEP89 quenched the two films, and PET-MAD relaxed them, and then, with every mass set to 25 u, melted the middle of the stack at 5000 K, held it at 3200 K for 4.5 ps, cooled it to 1400 K in 9 ps and then to 100 K, and relaxed it. r²SCAN at 500 eV (PAW, Γ point, dipole correction) then relaxed it for up to 12 steps, towards 0.12 eV/Å. Atoms tagged 0 stayed where the potentials put them, and those tagged 2 moved as one body. The undoped stacks' and crystalline oxides' values were calculated beforehand in the DFT code, with the same PAW files. A threshold shift is the vacuum step of a blank, which is the same stack with a layer of HfO₂, less this stack's.", "check_against_measurements": "This method missed its check: for six elements, differences between mean shifts were 0.32 V off, where 0.25 was allowed and predicting no change gives 0.44. That supports a large change's direction, and not its size. The other quantities are unchecked. No measured shift was compared for Ga. No measured shift was compared for Pa.", "limits": "There is no silicon channel, gate metal or fixed charge, and the layer was put at the interface by hand. The potentials have no explicit long-range electrostatics. PET-MAD's energies favour large dipoles more than r²SCAN's do, so it probably exaggerates differences between layers. The slab's free faces can set its gap. The melt's height is fixed by an assumed volume for each oxide, which the added thickness mostly repeats.", "note": "This is one small glass. Its step scatters from glass to glass by 0.6 to 1.2 V, depending on the layer, so only the mean of many is a prediction. A state's shares are as the DFT code divides it among the atoms, and another division would give other shares.", "zero_of_the_shifts": "The blank only adds HfO₂ to HfO₂, which should shift nothing, yet its vacuum step lies 0.26 ± 0.05 V from that of the stack with no layer, for an unknown cause. So the zero of these shifts is unsure by about that much, and those from the blank were mostly more negative than the measured ones. This layer's mean shift is negative from the blank and positive from the stack with no layer, so the calculation doesn't show which way it moves a threshold.", "threshold_shift_of_all_cells_V": {"mean": -0.136, "standard_error": 0.065, "cells": 128, "mean_from_the_stack_with_no_layer": 0.129}, "r2SCAN": {"vacuum_step_hafnia_less_silica_eV": -1.782, "slab_gap_eV": 2.697, "highest_filled_state_shares": {"Si": 0.01, "O": 0.76, "Hf": 0.0, "Pa": 0.23, "Ga": 0.0}, "lowest_empty_state_shares": {"Si": 0.0, "O": 0.1, "Hf": 0.01, "Pa": 0.89, "Ga": 0.0}, "threshold_shift_V": -0.3, "largest_force_left_eV_per_angstrom": 0.104, "dopants": {"Ga": {"effective_coordination_number": 3.95, "oxygen_bond_angstrom": 1.838, "share_of_its_oxygens_on_Si": 0.5, "share_of_its_oxygens_on_Hf": 0.12}, "Pa": {"effective_coordination_number": 4.63, "oxygen_bond_angstrom": 2.116, "share_of_its_oxygens_on_Si": 0.48, "share_of_its_oxygens_on_Hf": 0.22}}, "Si_O_Si_bridges": 39, "oxygens_on_one_Si": 18, "O_O_bonds": 0}, "structure_from_the_learned_potentials": {"cell_angstrom": [10.5, 10.5, 29.0], "elements": "Si Si Si O O Si O Si O O O O O Si O Si O Si O O O Si O O Si O O O O O Si Si Si O Si Si O Si O O O O Si O Si O O O O O Si Si O O O Si Si O O O Si O O Si O O O O O O O O Hf O O O Hf O O O O O O O O O O O Hf Hf O O O O Hf O Hf Hf Hf Hf Hf O O O O Hf O Hf O Hf Hf O O O O Hf O O Hf O Hf Hf Hf O O Hf Hf O Hf Hf O O O O Hf O O O O O O O O O Pa Pa O O Pa O O O O Ga O O O O Pa O O O O O O O Pa Ga O Pa", "tags": "10000010011110101010001000001111110011000001101000111111111011110110100012221221221222211111122111212121121212221121112221122111221221211122122111111111111111111111111111", "positions_angstrom": [[2.325, 3.831, 11.685], [4.351, 6.326, 8.619], [2.448, 8.462, 7.77], [2.838, 4.144, 5.93], [7.627, 9.33, 5.072], [5.653, 1.527, 7.52], [2.819, 0.889, 10.294], [7.677, 0.293, 5.767], [6.146, 0.677, 6.2], [8.789, 5.666, 11.973], [4.244, 4.234, 16.525], [3.817, 6.337, 10.124], [10.414, 2.891, 18.367], [7.079, 5.138, 5.873], [9.02, 10.043, 11.858], [1.261, 4.443, 6.18], [1.65, 4.132, 10.274], [0.442, 7.311, 6.121], [5.053, 0.85, 8.862], [1.574, 8.473, 6.387], [0.241, 3.421, 5.379], [9.214, 2.897, 5.695], [5.658, 1.001, 16.765], [8.537, 1.519, 5.036], [8.112, 7.9, 5.703], [5.745, 7.101, 8.461], [7.882, 7.853, 7.324], [10.353, 6.924, 7.572], [9.544, 4.185, 9.729], [7.093, 4.133, 10.696], [0.079, 7.632, 9.056], [8.792, 10.041, 10.209], [2.9, 3.3, 16.331], [0.413, 6.296, 9.894], [7.291, 6.694, 8.313], [4.309, 4.074, 6.609], [3.558, 0.682, 12.848], [4.593, 7.01, 15.213], [3.362, 9.729, 8.118], [4.557, 2.524, 6.921], [8.149, 4.062, 5.311], [8.451, 0.153, 7.185], [8.473, 1.536, 8.053], [9.528, 8.732, 9.596], [3.874, 10.444, 9.496], [7.405, 5.312, 7.464], [1.454, 8.468, 9.033], [3.285, 7.091, 7.685], [7.002, 2.208, 8.123], [9.685, 7.836, 5.268], [8.996, 1.141, 15.148], [8.421, 5.058, 10.532], [8.059, 6.416, 9.673], [2.161, 5.056, 12.791], [5.019, 7.856, 13.873], [10.271, 10.3, 12.946], [2.312, 0.998, 11.849], [9.109, 0.97, 9.467], [1.03, 0.051, 11.977], [4.376, 4.826, 8.043], [1.845, 5.431, 14.409], [3.882, 3.514, 11.384], [1.728, 2.464, 12.267], [0.519, 4.755, 9.333], [0.984, 4.418, 7.8], [4.43, 9.426, 10.657], [7.189, 9.868, 10.16], [9.368, 2.627, 7.293], [7.921, 2.363, 15.249], [7.318, 6.586, 5.138], [1.026, 5.926, 5.542], [5.529, 4.662, 5.683], [1.52, 9.912, 19.828], [3.87, 6.327, 22.141], [6.357, 1.081, 23.9], [3.87, 9.826, 22.143], [6.624, 2.754, 19.803], [6.399, 6.327, 21.944], [1.152, 6.323, 21.965], [5.068, 2.856, 18.531], [6.356, 4.578, 23.898], [3.558, 1.073, 23.961], [5.292, 6.268, 18.36], [8.797, 8.075, 23.964], [1.112, 4.574, 23.921], [6.357, 8.083, 23.894], [9.126, 2.82, 22.149], [7.818, 1.008, 20.065], [6.736, 9.789, 19.843], [3.936, 7.992, 18.574], [5.241, 8.05, 20.305], [10.479, 4.571, 20.305], [5.237, 5.547, 12.441], [6.399, 9.834, 21.94], [2.409, 6.324, 23.544], [3.198, 1.72, 16.007], [1.278, 6.333, 19.832], [9.184, 4.472, 18.395], [10.244, 1.072, 22.444], [9.305, 1.111, 18.5], [7.65, 9.825, 23.528], [5.254, 4.597, 20.34], [1.153, 9.825, 21.963], [5.101, 2.83, 14.288], [2.521, 4.577, 20.119], [2.408, 2.822, 23.544], [7.208, 4.257, 13.725], [10.241, 4.572, 22.446], [7.756, 7.899, 19.595], [7.65, 6.325, 23.531], [2.408, 9.824, 23.545], [9.126, 9.823, 22.147], [0.016, 8.056, 20.296], [2.917, 9.776, 18.23], [6.401, 2.823, 21.941], [1.339, 2.901, 19.81], [2.431, 3.308, 17.903], [5.287, 0.93, 20.169], [7.649, 2.821, 23.53], [3.557, 8.074, 23.96], [4.988, 4.576, 22.425], [3.949, 4.671, 18.655], [6.516, 6.308, 19.909], [1.154, 2.818, 21.962], [3.872, 2.825, 22.145], [9.427, 8.223, 18.416], [4.201, 0.908, 18.365], [10.236, 6.271, 18.402], [4.987, 8.078, 22.422], [4.989, 1.076, 22.424], [2.505, 8.085, 20.061], [1.113, 8.076, 23.921], [8.796, 4.571, 23.962], [5.849, 5.973, 15.287], [10.242, 8.074, 22.446], [7.739, 4.686, 19.766], [0.076, 1.134, 20.284], [0.087, 9.874, 18.45], [1.113, 1.076, 23.921], [8.799, 1.071, 23.963], [7.952, 9.918, 18.056], [9.127, 6.324, 22.152], [3.556, 4.576, 23.959], [2.707, 6.339, 18.266], [3.758, 7.202, 12.041], [6.185, 9.89, 12.028], [9.742, 1.066, 16.54], [7.994, 4.906, 16.789], [7.145, 6.402, 13.23], [3.163, 6.358, 14.76], [7.878, 2.681, 18.198], [0.126, 9.12, 13.938], [6.506, 1.384, 12.028], [4.2, 1.205, 14.51], [5.457, 10.348, 14.404], [0.486, 6.209, 14.647], [6.369, 7.882, 11.751], [9.334, 8.024, 16.524], [6.526, 3.782, 15.839], [2.182, 8.074, 12.273], [5.393, 9.613, 18.337], [4.551, 8.054, 16.45], [8.036, 10.31, 14.97], [8.249, 7.716, 14.171], [9.891, 1.151, 13.797], [2.598, 1.258, 19.71], [5.793, 3.393, 12.226], [10.002, 7.736, 14.879], [1.923, 4.041, 15.269], [6.485, 9.724, 16.189]]}, "structure_after_r2SCAN": {"cell_angstrom": [10.5, 10.5, 29.0], "elements": "Si Si Si O O Si O Si O O O O O Si O Si O Si O O O Si O O Si O O O O O Si Si Si O Si Si O Si O O O O Si O Si O O O O O Si Si O O O Si Si O O O Si O O Si O O O O O O O O Hf O O O Hf O O O O O O O O O O O Hf Hf O O O O Hf O Hf Hf Hf Hf Hf O O O O Hf O Hf O Hf Hf O O O O Hf O O Hf O Hf Hf Hf O O Hf Hf O Hf Hf O O O O Hf O O O O O O O O O Pa Pa O O Pa O O O O Ga O O O O Pa O O O O O O O Pa Ga O Pa", "tags": "10000010011110101010001000001111110011000001101000111111111011110110100012221221221222211111122111212121121212221121112221122111221221211122122111111111111111111111111111", "positions_angstrom": [[2.303, 3.674, 11.645], [4.351, 6.326, 8.619], [2.448, 8.462, 7.77], [2.838, 4.144, 5.93], [7.627, 9.33, 5.072], [5.653, 1.527, 7.52], [2.805, 0.806, 10.284], [7.677, 0.293, 5.767], [6.146, 0.677, 6.2], [8.771, 5.64, 11.981], [4.284, 4.002, 16.43], [3.834, 6.282, 10.126], [10.489, 2.657, 18.276], [7.079, 5.138, 5.873], [8.925, 9.967, 11.794], [1.261, 4.443, 6.18], [1.63, 4.029, 10.252], [0.442, 7.311, 6.121], [5.06, 0.838, 8.857], [1.574, 8.473, 6.387], [0.241, 3.421, 5.379], [9.214, 2.897, 5.695], [5.744, 0.784, 16.647], [8.537, 1.519, 5.036], [8.112, 7.9, 5.703], [5.745, 7.101, 8.461], [7.882, 7.853, 7.324], [10.353, 6.924, 7.572], [9.533, 4.151, 9.726], [7.097, 4.111, 10.733], [0.114, 7.587, 9.054], [8.783, 9.979, 10.124], [2.934, 3.083, 16.251], [0.426, 6.244, 9.887], [7.291, 6.694, 8.313], [4.309, 4.074, 6.609], [3.425, 0.485, 12.863], [4.634, 6.747, 15.204], [3.362, 9.729, 8.118], [4.557, 2.524, 6.921], [8.149, 4.062, 5.311], [8.451, 0.153, 7.185], [8.473, 1.536, 8.053], [9.57, 8.691, 9.574], [3.902, 10.408, 9.491], [7.405, 5.312, 7.464], [1.48, 8.43, 9.047], [3.285, 7.091, 7.685], [7.002, 2.208, 8.123], [9.685, 7.836, 5.268], [9.073, 0.985, 15.086], [8.422, 5.036, 10.524], [8.066, 6.392, 9.668], [2.178, 4.909, 12.747], [5.123, 7.605, 13.901], [10.224, 10.154, 12.839], [2.248, 0.849, 11.817], [9.092, 0.947, 9.467], [0.952, -0.094, 11.838], [4.376, 4.826, 8.043], [1.861, 5.243, 14.361], [3.862, 3.356, 11.373], [1.671, 2.324, 12.228], [0.514, 4.705, 9.328], [0.984, 4.418, 7.8], [4.478, 9.372, 10.629], [7.201, 9.703, 10.027], [9.368, 2.627, 7.293], [8.024, 2.222, 15.178], [7.318, 6.586, 5.138], [1.026, 5.926, 5.542], [5.529, 4.662, 5.683], [1.604, 9.68, 19.717], [3.984, 6.086, 22.033], [6.472, 0.84, 23.792], [3.985, 9.585, 22.035], [6.718, 2.53, 19.692], [6.514, 6.086, 21.836], [1.267, 6.082, 21.857], [5.176, 2.639, 18.395], [6.471, 4.337, 23.79], [3.672, 0.832, 23.853], [5.375, 6.023, 18.274], [8.912, 7.834, 23.856], [1.226, 4.332, 23.813], [6.472, 7.842, 23.786], [9.241, 2.579, 22.041], [7.918, 0.782, 19.961], [6.833, 9.564, 19.721], [4.022, 7.762, 18.5], [5.35, 7.827, 20.196], [10.574, 4.336, 20.196], [5.209, 5.354, 12.461], [6.514, 9.593, 21.832], [2.523, 6.083, 23.436], [3.238, 1.506, 15.938], [1.37, 6.097, 19.727], [9.277, 4.243, 18.307], [10.359, 0.831, 22.336], [9.399, 0.875, 18.394], [7.764, 9.584, 23.42], [5.359, 4.349, 20.231], [1.268, 9.584, 21.855], [5.164, 2.575, 14.201], [2.621, 4.341, 20.034], [2.523, 2.581, 23.436], [7.141, 4.077, 13.683], [10.356, 4.33, 22.338], [7.84, 7.66, 19.466], [7.764, 6.084, 23.423], [2.523, 9.583, 23.437], [9.241, 9.582, 22.039], [0.111, 7.827, 20.18], [3.013, 9.548, 18.148], [6.516, 2.582, 21.833], [1.429, 2.668, 19.711], [2.485, 3.096, 17.823], [5.39, 0.7, 20.044], [7.764, 2.58, 23.422], [3.672, 7.833, 23.852], [5.103, 4.335, 22.317], [4.031, 4.438, 18.573], [6.616, 6.074, 19.809], [1.268, 2.577, 21.854], [3.987, 2.584, 22.037], [9.513, 7.989, 18.307], [4.286, 0.683, 18.265], [10.322, 6.035, 18.304], [5.102, 7.837, 22.314], [5.104, 0.835, 22.316], [2.595, 7.852, 19.97], [1.227, 7.834, 23.813], [8.91, 4.33, 23.854], [5.887, 5.706, 15.298], [10.357, 7.833, 22.338], [7.839, 4.452, 19.677], [0.179, 0.89, 20.173], [0.17, 9.638, 18.332], [1.228, 0.835, 23.813], [8.914, 0.83, 23.855], [8.028, 9.707, 17.93], [9.242, 6.083, 22.044], [3.67, 4.335, 23.851], [2.793, 6.107, 18.179], [3.726, 7.017, 12.074], [6.264, 9.7, 11.914], [9.877, 0.885, 16.438], [8.05, 4.689, 16.718], [7.091, 6.233, 13.221], [3.194, 6.151, 14.712], [7.945, 2.456, 18.07], [0.031, 8.952, 13.812], [6.34, 1.189, 11.827], [4.212, 0.983, 14.432], [5.477, 10.132, 14.337], [0.512, 6.035, 14.585], [6.286, 7.683, 11.713], [9.38, 7.782, 16.426], [6.588, 3.537, 15.828], [2.174, 7.904, 12.356], [5.49, 9.388, 18.202], [4.585, 7.813, 16.409], [8.069, 10.185, 14.966], [8.159, 7.59, 14.167], [9.909, 1.007, 13.704], [2.697, 1.037, 19.6], [5.789, 3.233, 12.167], [9.975, 7.542, 14.75], [1.948, 3.84, 15.199], [6.52, 9.481, 16.09]]}, "run_times": ["melt and quench of 2 cells with the learned potential PET-MAD, 64 runs (170 atoms): 2,707 to 6,638 s each on 4 vCPUs (AMD EPYC, Intel Xeon).", "r²SCAN relaxation, 128 runs (170 atoms): 291 to 1,567 s each on 16 vCPUs (AMD EPYC, Intel Xeon).", "HSE06 single point, 4 runs (170 atoms): 476 to 1,054 s each on 16 vCPUs (AMD EPYC, Intel Xeon)."]}